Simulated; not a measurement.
{"formula": "La8Sb5As", "space_group": "I-4", "property": "magnetic ground state among collinear orders", "method": {"name": "r²SCAN+rVV10", "program": "dft", "known_error": "On metals with no moment on V to Ni or in an f shell in our tests, it told rightly whether a magnet has a net moment or is an antiferromagnet in 4 of 7, gave moments to 7 of 18 that have no magnetic order, and made weak magnets' moments several times too large. Its competing phases and elements may have used any of our builds. Put on one zero, their energies agreed within 0.13 meV per atom in nine of ten, but about one magnetic run in fifty ended in another state."}, "notes": ["The values leave out spin–orbit coupling."], "values": {"magnetic_order": "none", "kind_of_order_is_decided_in_this_method": true, "net_moment_μB_per_formula_unit": 0.0}, "structure": {"cell": {"a": 9.57, "c": 9.648}, "sites": [["La", "8g", 0.0702, 0.3224, 0.9484], ["La", "8g", 0.0713, 0.1925, 0.3005], ["Sb", "2a", 0, 0, 0], ["Sb", "8g", 0.1203, 0.2472, 0.626], ["As", "2c", 0, 0.5, 0.25]], "relaxed_in": "r²SCAN+rVV10", "starting_structure": "a calculated one from the Alexandria database"}, "ground_state": {"method": "r²SCAN+rVV10", "program": "dft", "energy_above_hull_meV_per_atom": 18}, "notes_on_the_results": {"notes": ["No lower state came from starting with parallel or opposed spins. The first, coarse run had moments, which died in the relaxation."]}}